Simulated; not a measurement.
{"formula": "MnPdPt2", "space_group": "I4/mmm", "property": "electric field gradients and quadrupole couplings", "method": {"name": "r²SCAN", "program": "our DFT code", "known_error": "These runs use our DFT code's usual PAW data, as the ground state did."}, "notes": ["The gradients are for atoms at rest. Vzz is the tensor's principal value of largest size. A coupling is the size of eQVzz/h, for the isotope's tabulated quadrupole moment Q (Stone, IAEA, INDC(NDS)-0833, 2021).", "Spin–orbit coupling is left out, which can move the gradients at and beside Pt. In our tests it moved some heavy elements' by next to nothing, and Bi's in Bi₂Se₃ by over half.", "We haven't compared a gradient at Pt with measurement, so the known error doesn't cover it.", "The gradients are those of the magnetic state, whose order, uneven filling of the orbitals or slight distortion can give a site a gradient or an asymmetry that the structure's symmetry forbids. Where it makes a site's atoms differ, the largest is given. An NQR line leaves out the hyperfine field of that order, which would split it.", "The remaining notes are on the crystal's structure and ground state.", "r²SCAN can give a metal moments that are too large, or that the real one lacks, and can choose the wrong order."], "caution": "Some of these results are doubtful; see the notes after them.", "values": {"sites": {"Mn": {"Vzz_1e21_V_per_m2": -1.1, "asymmetry": 0.0, "isotope": "55Mn", "quadrupole_coupling_size_MHz": 8.79, "highest_NQR_line_MHz": 2.64}, "Pd": {"Vzz_1e21_V_per_m2": -3.38, "asymmetry": 0.0, "isotope": "105Pd", "quadrupole_coupling_size_MHz": 53.9, "highest_NQR_line_MHz": 16.2}, "Pt": {"Vzz_1e21_V_per_m2": 2.08, "asymmetry": 0.0, "Vzz_axis": "along c"}}}, "structure": {"cell": {"a": 3.895, "c": 7.882}, "sites": [["Mn", "2a", 0, 0, 0], ["Pd", "2b", 0, 0, 0.5], ["Pt", "4d", 0, 0.5, 0.25]], "relaxed_in": "r²SCAN", "starting_structure": "a calculated one from the Alexandria database"}, "ground_state": {"method": "r²SCAN", "program": "our DFT code", "energy_above_hull_meV_per_atom": 33, "magnetic_order": "antiferromagnetic"}, "notes_on_the_results": {"notes": ["At Pt, a coarser mesh of k-points changes the gradient by 11%.", "By Löwdin's projections in our DFT code, Pt's d orbitals hold 9.07 electrons, and dxy + dx²−y² − (dxz + dyz)/2 − dz² is −0.10, with z along the axis of Vzz. These counts move charge from anions to cations, so they compare only between sites with like neighbours, and to about 0.03 electron. A positive imbalance makes Vzz more positive, but uneven p orbitals, which aren't counted, often outweigh it.", "The gradient at Pd and Pt is what is left of large parts that cancel. In our repeats of gradients over 0.3 × 10²¹ V/m² that passed our other checks, our DFT code's and VASP's sizes differed by over a quarter at 3 of 36 sites of Pd.", "At Mn and Pd, a coarser mesh of k-points may change the gradient by up to a quarter, or by 0.04 × 10²¹ V/m² where it is small.", "The remaining notes are on the crystal's structure and ground state.", "Another structure of this formula, one from Alexandria in space group P4/mmm, lies 33 meV per atom below the crystal."]}, "run_times": {"this_property": ["Our DFT code, r²SCAN single point with electric field gradients (8 atoms, 3,150 k-points, spin-polarised): 66 s on 16 vCPUs (Intel Xeon).", "Our DFT code, r²SCAN single point with electric field gradients on a coarser k-mesh as a check (8 atoms, 1,536 k-points, spin-polarised): 2.0 min on 4 vCPUs (Intel Xeon).", "Our DFT code, r²SCAN single point (8 atoms, 810 k-points, spin-polarised): 66 s on 4 vCPUs (Intel Xeon).", "Together these used 30 vCPU-minutes."]}}